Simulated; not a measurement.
{"material": "amorphous Si₀.₉Mg₀.₁O₁.₉ on GaSb", "family": "amorphous insulators on silicon, germanium and other cubic channels", "design": {"channel": "GaSb", "host": "Si", "guest": "Mg", "share": 0.1, "nitrogen": 0}, "what": "one cell of amorphous Si₀.₉Mg₀.₁O₁.₉", "formula": "Mg4O76Si36", "method": "Quenched from the melt with the learned potential PET-MAD, which also gave the vibrations, and relaxed with its cell in r²SCAN (our DFT code). The gap with vibrations is from one snapshot, so its difference from the gap at rest is noisy. A gap is at Γ. It passes over one filled level for every 20 anions, and up to as many empty ones that are spread over fewer than ten atoms. The optical permittivity is from r²SCAN in VASP.", "check_against_measurements": {"summary": "This method failed its check, against internal photoemission from one group on 12 channels and photoemission from seven groups on silicon. Between channels, a change in the insulator's conduction edge over the channel's valence edge was 0.68 eV off (root mean square), where 0.5 was allowed and predicting no change gives 0.70. A change of insulator was 0.69 eV off for electrons, against 0.64, and 0.87 for holes, against 0.92. Without silica, both were about twice as far off as predicting no change. Against internal photoemission, the conduction edges of insulators other than silica lay 0.5 eV too low on silicon, on average, and 0.5 eV too high on germanium. Barriers for holes were 0.7 eV too high on average, and Al₂O₃'s and HfO₂'s on silicon 0.9 to 2.3 eV too high. Nine of the alloy channels weren't compared, SiGe among them. The channel's gap, which the barrier for electrons subtracts, is unchecked, as are the density, the permittivity and the bonds.", "properties": {}}, "caveats": ["By our own rule, a cell is partly crystallised if its cations' strongest Bragg peak is over half a perfect crystal's. Glassy ones have 0.15 to 0.4 of it, and some lie between.", "The hybrid's gaps of these glasses can miss those of real films by about 2 eV either way. Silica's is 9.9 eV against a measured 8.9 (Afanas'ev and Stesmans, 2000)."], "quench_ps": 13.8, "partly_crystallised": false, "density_g_cm3": 2.4, "optical_permittivity_zz": 2.244, "gap_ev": {"r2scan": 5.203, "hse06": 6.317, "dielectric_dependent_pbe0": 9.064, "dielectric_dependent_pbe0_with_vibrations": 8.417}, "cations": {"Mg": {"anions_around": 4.5, "median_bond_angstrom": 2.038}, "Si": {"anions_around": 4.0, "median_bond_angstrom": 1.619}}, "largest_force_left_ev_angstrom": 0.065, "structure_from_learned_potential": {"lattice_angstrom": [[11.739, 0.0, 0.0], [0.0, 11.739, 0.0], [0.0, 0.0, 11.739]], "sites_fractional": [["O", 0.2859, 0.0007, 0.5371], ["Mg", 0.5648, 0.1582, 0.0786], ["O", 0.0606, 0.8198, 0.113], ["O", 0.7995, 0.3768, 0.6006], ["Si", 0.0946, 0.4011, 0.811], ["O", 0.8266, 0.7698, 0.7066], ["Si", 0.7016, 0.61, 0.2146], ["O", 0.6104, 0.7508, 0.6619], ["Si", 0.5116, 0.4761, 0.7775], ["O", 0.4193, 0.3069, 0.5283], ["O", 0.3249, 0.7911, 0.6017], ["Si", 0.8588, 0.437, 0.9182], ["O", 0.2426, 0.2874, 0.0973], ["Si", 0.3598, 0.9885, 0.1986], ["O", 0.4917, 0.0274, 0.181], ["O", 0.3416, 0.9466, 0.3289], ["Si", 0.2362, 0.727, 0.5162], ["Si", 0.427, 0.1681, 0.8668], ["O", 0.4857, 0.0447, 0.8839], ["Si", 0.1925, 0.8303, 0.0568], ["O", 0.1331, 0.0332, 0.3841], ["O", 0.2664, 0.9532, 0.7582], ["O", 0.6964, 0.734, 0.282], ["O", 0.3677, 0.5141, 0.0251], ["O", 0.6374, 0.6985, 0.8804], ["Si", 0.8426, 0.0414, 0.4066], ["O", 0.1853, 0.8247, 0.4329], ["O", 0.0765, 0.0962, 0.6731], ["Si", 0.8226, 0.0958, 0.0542], ["O", 0.6617, 0.9858, 0.7729], ["O", 0.6141, 0.4165, 0.7076], ["Si", 0.0968, 0.4763, 0.2182], ["O", 0.4855, 0.834, 0.8253], ["O", 0.1318, 0.6698, 0.5841], ["O", 0.633, 0.506, 0.2726], ["O", 0.4123, 0.465, 0.3651], ["O", 0.0435, 0.5826, 0.2887], ["Si", 0.7883, 0.795, 0.371], ["Si", 0.1961, 0.2389, 0.9726], ["O", 0.1493, 0.5071, 0.7416], ["O", 0.8983, 0.7146, 0.3854], ["Si", 0.5254, 0.9594, 0.7816], ["Si", 0.2732, 0.5867, 0.0853], ["O", 0.4907, 0.25, 0.9549], ["Mg", 0.1701, 0.0414, 0.8504], ["Si", 0.0678, 0.1537, 0.3801], ["Si", 0.9156, 0.5898, 0.3311], ["O", 0.5726, 0.4846, 0.9106], ["O", 0.1499, 0.5201, 0.0998], ["O", 0.7692, 0.1205, 0.9264], ["O", 0.2419, 0.258, 0.6489], ["Si", 0.7272, 0.3366, 0.7116], ["O", 0.9911, 0.4464, 0.8898], ["O", 0.7344, 0.8082, 0.4967], ["Si", 0.9623, 0.0162, 0.6541], ["Si", 0.1096, 0.2257, 0.6308], ["O", 0.826, 0.9206, 0.3284], ["O", 0.0239, 0.6859, 0.7785], ["O", 0.2892, 0.6253, 0.4406], ["O", 0.9075, 0.01, 0.5282], ["Si", 0.641, 0.3665, 0.2576], ["Si", 0.0684, 0.6, 0.6813], ["O", 0.9951, 0.384, 0.2002], ["Si", 0.3744, 0.2941, 0.6578], ["Si", 0.9429, 0.7954, 0.7753], ["O", 0.5725, 0.3123, 0.366], ["O", 0.0438, 0.3114, 0.7166], ["O", 0.7997, 0.3556, 0.8261], ["O", 0.2996, 0.8934, 0.1156], ["O", 0.9117, 0.989, 0.0552], ["O", 0.5752, 0.3212, 0.1453], ["O", 0.0922, 0.156, 0.9542], ["O", 0.8689, 0.0634, 0.741], ["Si", 0.4383, 0.3331, 0.3935], ["Si", 0.237, 0.9517, 0.4192], ["O", 0.1331, 0.2268, 0.2847], ["O", 0.3148, 0.6181, 0.2175], ["O", 0.7164, 0.087, 0.4024], ["O", 0.8317, 0.3974, 0.0459], ["O", 0.7753, 0.3311, 0.2509], ["Si", 0.3323, 0.9267, 0.6455], ["O", 0.0732, 0.2278, 0.4983], ["Si", 0.5476, 0.722, 0.7796], ["Mg", 0.4777, 0.3985, 0.0323], ["O", 0.4762, 0.6068, 0.7552], ["Si", 0.8764, 0.3273, 0.1559], ["O", 0.2399, 0.7072, 0.0212], ["Si", 0.7353, 0.7315, 0.6112], ["O", 0.2954, 0.1578, 0.908], ["O", 0.7073, 0.0787, 0.1278], ["O", 0.3984, 0.4062, 0.7396], ["O", 0.6557, 0.6145, 0.0847], ["Si", 0.3032, 0.5422, 0.3322], ["O", 0.4368, 0.1962, 0.732], ["O", 0.8804, 0.4941, 0.4246], ["Si", 0.2546, 0.2231, 0.2209], ["O", 0.8946, 0.2001, 0.1083], ["O", 0.0062, 0.8955, 0.7033], ["O", 0.7941, 0.5584, 0.9108], ["O", 0.6963, 0.2022, 0.7202], ["Si", 0.9965, 0.8921, 0.0099], ["O", 0.1918, 0.3523, 0.8931], ["O", 0.8354, 0.5778, 0.2188], ["Mg", 0.6407, 0.0282, 0.2702], ["O", 0.3583, 0.2578, 0.307], ["O", 0.7539, 0.5984, 0.5788], ["Si", 0.7464, 0.094, 0.7922], ["O", 0.9601, 0.5324, 0.63], ["O", 0.2782, 0.096, 0.1771], ["O", 0.9365, 0.1268, 0.3477], ["Si", 0.6663, 0.5871, 0.9508], ["O", 0.4662, 0.9675, 0.6581], ["O", 0.2033, 0.4465, 0.3045], ["Si", 0.8484, 0.4991, 0.5586], ["O", 0.1295, 0.915, 0.9565], ["O", 0.9248, 0.8317, 0.9077]]}, "structure_after_r2scan": {"lattice_angstrom": [[11.704, -0.313, -0.347], [-0.313, 11.917, -0.154], [-0.347, -0.154, 11.548]], "sites_fractional": [["O", 0.2699, 0.9935, 0.547], ["Mg", 0.5607, 0.1591, 0.0764], ["O", 0.0588, 0.822, 0.1271], ["O", 0.7905, 0.3837, 0.5942], ["Si", 0.0918, 0.4088, 0.804], ["O", 0.8365, 0.7686, 0.703], ["Si", 0.7061, 0.6022, 0.2152], ["O", 0.6152, 0.7551, 0.6599], ["Si", 0.5134, 0.4792, 0.7694], ["O", 0.4235, 0.2985, 0.5262], ["O", 0.3148, 0.7894, 0.6126], ["Si", 0.8638, 0.4387, 0.9224], ["O", 0.2404, 0.2803, 0.087], ["Si", 0.3619, 0.992, 0.2043], ["O", 0.4936, 0.0305, 0.1841], ["O", 0.3438, 0.9643, 0.3389], ["Si", 0.2338, 0.7225, 0.513], ["Si", 0.4175, 0.1631, 0.8624], ["O", 0.481, 0.0463, 0.888], ["Si", 0.1875, 0.8234, 0.068], ["O", 0.1307, 0.0227, 0.3742], ["O", 0.2625, 0.9463, 0.7696], ["O", 0.6957, 0.7228, 0.282], ["O", 0.3608, 0.5147, 0.0294], ["O", 0.6524, 0.6947, 0.8774], ["Si", 0.8454, 0.0337, 0.4017], ["O", 0.1929, 0.8151, 0.4197], ["O", 0.0739, 0.1087, 0.6742], ["Si", 0.8278, 0.0964, 0.0501], ["O", 0.6593, 0.9961, 0.7773], ["O", 0.6109, 0.4227, 0.6976], ["Si", 0.0985, 0.4776, 0.2355], ["O", 0.5017, 0.8322, 0.8315], ["O", 0.1237, 0.6608, 0.5688], ["O", 0.6422, 0.4995, 0.2762], ["O", 0.4228, 0.4658, 0.3789], ["O", 0.0521, 0.5878, 0.301], ["Si", 0.7903, 0.7919, 0.3699], ["Si", 0.1886, 0.2333, 0.9573], ["O", 0.147, 0.5222, 0.7491], ["O", 0.9053, 0.7235, 0.3875], ["Si", 0.5254, 0.9602, 0.7894], ["Si", 0.2701, 0.5815, 0.0946], ["O", 0.483, 0.2505, 0.9528], ["Mg", 0.1538, 0.0281, 0.8443], ["Si", 0.0702, 0.1413, 0.367], ["Si", 0.9239, 0.5984, 0.3366], ["O", 0.5723, 0.4849, 0.9062], ["O", 0.1474, 0.5099, 0.1128], ["O", 0.7885, 0.1308, 0.9177], ["O", 0.2394, 0.2642, 0.6395], ["Si", 0.7191, 0.3426, 0.7038], ["O", 0.9941, 0.4474, 0.8883], ["O", 0.7389, 0.8082, 0.4949], ["Si", 0.9569, 0.0274, 0.6553], ["Si", 0.1059, 0.2322, 0.6216], ["O", 0.8164, 0.9151, 0.3193], ["O", 0.0466, 0.7149, 0.7717], ["O", 0.3025, 0.6254, 0.4536], ["O", 0.9171, 0.9978, 0.5218], ["Si", 0.6436, 0.3627, 0.2604], ["Si", 0.0697, 0.6124, 0.6832], ["O", 0.9948, 0.383, 0.2241], ["Si", 0.3746, 0.2894, 0.653], ["Si", 0.9494, 0.8037, 0.7828], ["O", 0.5773, 0.3137, 0.3704], ["O", 0.0414, 0.3252, 0.6951], ["O", 0.7945, 0.3633, 0.8232], ["O", 0.3021, 0.8848, 0.1287], ["O", 0.9132, 0.9902, 0.0564], ["O", 0.5702, 0.32, 0.1445], ["O", 0.0818, 0.1476, 0.9393], ["O", 0.8548, 0.0857, 0.7125], ["Si", 0.4443, 0.3337, 0.3943], ["Si", 0.2341, 0.9477, 0.4178], ["O", 0.135, 0.2123, 0.2716], ["O", 0.3229, 0.6118, 0.2293], ["O", 0.723, 0.0819, 0.4011], ["O", 0.8424, 0.3921, 0.0484], ["O", 0.775, 0.3259, 0.2519], ["Si", 0.3221, 0.9229, 0.655], ["O", 0.0721, 0.2197, 0.4849], ["Si", 0.5569, 0.7234, 0.7778], ["Mg", 0.4696, 0.3997, 0.0289], ["O", 0.4813, 0.6072, 0.7468], ["Si", 0.8781, 0.3244, 0.1633], ["O", 0.2256, 0.699, 0.0363], ["Si", 0.7351, 0.7314, 0.6073], ["O", 0.2845, 0.1549, 0.8948], ["O", 0.7074, 0.0767, 0.1121], ["O", 0.3988, 0.4023, 0.7368], ["O", 0.6539, 0.6067, 0.0839], ["Si", 0.3145, 0.5399, 0.3458], ["O", 0.4289, 0.1902, 0.7271], ["O", 0.8842, 0.5064, 0.4298], ["Si", 0.2543, 0.216, 0.2093], ["O", 0.9004, 0.1999, 0.1169], ["O", 0.9986, 0.9248, 0.7359], ["O", 0.8028, 0.5578, 0.9237], ["O", 0.6834, 0.2099, 0.7145], ["Si", 0.9955, 0.8923, 0.0218], ["O", 0.1859, 0.3469, 0.8819], ["O", 0.8414, 0.5802, 0.2184], ["Mg", 0.6497, 0.022, 0.2582], ["O", 0.3592, 0.2628, 0.2988], ["O", 0.7445, 0.6, 0.5712], ["Si", 0.7444, 0.1079, 0.783], ["O", 0.9473, 0.5472, 0.6487], ["O", 0.2819, 0.0919, 0.1656], ["O", 0.9367, 0.1105, 0.3333], ["Si", 0.6736, 0.5851, 0.9496], ["O", 0.458, 0.9642, 0.6653], ["O", 0.2058, 0.4473, 0.3233], ["Si", 0.841, 0.5073, 0.5601], ["O", 0.1277, 0.9102, 0.9678], ["O", 0.9225, 0.8202, 0.9179]]}, "run_times": ["r²SCAN and HSE06 on the channel's crystal in our DFT code (8 atoms): 64 s on 16 vCPUs (AMD EPYC).", "melt, quench and vibrations of the glass with PET-MAD, 6 runs (116 atoms): 1,085 to 1,237 s each on 4 vCPUs (Intel Xeon).", "r²SCAN relaxation of the glass in our DFT code, 6 runs (116 atoms): 180 to 485 s each on 16 vCPUs (AMD EPYC, Intel Xeon).", "levels of the glass in our DFT code, once with HSE06 and twice with dielectric-dependent PBE0, 6 runs (116 atoms): 208 to 313 s each on 16 vCPUs (AMD EPYC).", "melt and quench of the insulator on the channel with PET-MAD, 10 runs (274 atoms): 1,250 to 1,542 s each on 16 vCPUs (AMD EPYC).", "r²SCAN relaxation of the stack in our DFT code, 10 runs (274 atoms): 437 to 1,394 s each on 16 vCPUs (Intel Xeon)."]}